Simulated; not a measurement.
{"film": "amorphous In–Zn oxide (In:Zn = 5:1)", "defect": "a proton", "series": "Protons in whole cells of amorphous In–Ga–Zn oxides, from film to film", "method": "Plane-wave PAW DFT in our DFT code, at the one k-point (¼, ¼, ¼) and at the film's own fixed lattice. r²SCAN found the structures, with the middle of a smooth cutoff at 330 eV in the searches and then at 540 eV. HSE06, DD-PBE0 and HISS are single points at those structures, at 510 eV. DD-PBE0 has 1/ε∞ = 0.244 of exact exchange, by the film's calculated ε∞, and HISS is a double range-separated hybrid. An even number of electrons was relaxed without spin, and then tested for a lower magnetic state in r²SCAN, but not in the hybrids. \"HSE06, relaxed\" has each structure converged again in HSE06. The search alone was at the k-point (½, ½, ½). A site is named by the metals about its O in the perfect film. The proton was relaxed from three starts on every O, and from more on the lower ones, with no anneal of the film. The hydride was relaxed in holes throughout the cell, and again about the lowest. A minimum or a hop wasn't kept if its atoms that move over 0.5 Å are 20 or more, and form a chain across the cell, and so join their own images. A glass can relax for good when it's disturbed. So at low or limiting minima the defect was undone and the film relaxed, and any gain of over 0.05 eV was added back there, and at each minimum that is nearer to that film than to the first. That test can miss a gain, so a low site may still owe some of its depth to one. It can also find a gain that a form hadn't taken, which puts that form too high. H⁻ was also searched at a few single sites of the same cell, at (¼, ¼, ¼) and with its hops. The lowest of those forms count too where, after tests for a chain and for a gain, they lie clearly under the others in r²SCAN or in a hybrid's single point. At −1, H was also searched throughout the cell as a hydroxyl beside two electrons that metals trap, mostly by drawing two metals together as the O between them made way. That search was at (¼, ¼, ¼), and passed over any form whose undoing left the glass itself lower. Each such form has its own correction for images. It had no hops, so how fast it arises is unknown. Hops between those minima were then tried in rounds, the likeliest to carry the flow first, by nudged elastic bands or from guessed saddles, and each saddle was converged and relaxed down both sides. It gets the lesser of their gains, and lies no lower than either. A converged elastic band also joins its own ends, at its top, and a low one that failed to was run longer, with twice the images. A band can step over a narrow saddle or a gain, or pass through a minimum or a hop that spans the cell, and so may join its ends too low. The search paired only minima whose O lie within 3.5 Å in the perfect film, and tried at most two hops between two O. But the film can shift two O together, so a last stage also allowed pairs whose O lie further apart, and any hop that was guessed to be low. It tried those that were likely to lower the way across, in up to six rounds. The long-range barrier is the top of the lowest way that was found from a site to its own periodic image, over the cell's lowest site, without the zero-point energy. The diffusivity D is that of one defect in equilibrium on the whole periodic network, as the mean of three axes. The search aims at the lowest way in any direction, so D is often that of one channel, which repeats from cell to cell. Rates are from harmonic transition-state theory with quantum modes and no thermal expansion, times Skodje and Truhlar's tunnelling factor for a parabolic barrier. A prefactor is one saddle's rate divided by exp(−barrier/kT), so it includes the zero-point energy, which the barrier leaves out. Every method's rate has r²SCAN's prefactor, in which any other mode within 15 cm⁻¹ of zero counts as 15. The modes are the whole cell's, at the search's settings. A site's share of the time includes its vibrations' free energy, and a rate from the lowest site counts only for that site's share. Only the sites and saddles that matter most were converged at 540 eV, and have their own hybrids and modes. The rest keep the search's energies, moved as those moved on average, though a hybrid can reorder them by a few tenths of an eV. A linear fit of ours, of the hybrids' energies to interatomic distances, then picked any further minima of charge +1 that a hybrid might put under the lowest, and up to three of those were converged too. One was passed over if it lay in another relaxed film, or if its own or a neighbour's undoing showed a gain in r²SCAN, or by that fit one of over half its depth in a hybrid. No value is the fit's. It also picked saddles to converge, where their assumed heights made a hybrid's way across seem too low or too high. A step's free energy is never taken as lower than that of either end. Where unconverged minima more than halved D in that way, the weightiest were converged too. A missed hop would make D too low, and a missed deeper site too high. A real film also has rarer and deeper sites than one cell, and other defects that trap, so fewer defects should move more slowly there. A formation energy has the Fermi level at the same method's conduction edge, with the atoms at rest, counts O from ½O₂ and H from ½H₂, and has Kumagai and Oba's correction for a charge's images, as the mean over the cell's converged structures at that charge. The level is the Fermi level at which the lowest forms that were found at the two charges tie, wherever they lie in the cell. It's counted from that edge, so one in the gap is negative. D at the edge is for the Fermi level at the conduction edge, if the proton freely becomes the cell's lowest hydride or, where that was searched, its lowest hydroxyl beside two trapped electrons, which are assumed not to move. It counts H's own three modes in each. A hydride can in fact hop, which may raise it by several decades where the (+1/−1) level is in the gap, while a lower form at −1 would lower it. In, Ga and Zn count as bonded to O within 2.65, 2.35 and 2.5 Å, and to H within 2.45, 2.2 and 2.25. A bond to O is broken or made if it passes that by 0.15 Å on both sides. Each quantity is over those cells that have it.", "film's_making": "The film is modelled by 7 cubic, periodic and stoichiometric cells of 174 atoms, with no surface and no hydrogen of their own. A learned potential cooled each from a melt, at 30 K/ps from 1,900 to 700 K, at no pressure. Most compositions were cooled more slowly, but those like this one then tend to crystallise. 1 more of this film's cells was dropped for beginning to crystallise. r²SCAN relaxed the cells to zero pressure, though a cube keeps a shear stress of about 1 GPa, and aged them: it put a vacancy (neutral, and +2) or a proton at each O, or a hydride beside each metal atom, relaxed, undid that and relaxed again, and kept any form that was over 0.04 eV lower with no O–O or metal–metal bond. A wider search can still find lower ones. A sputtered or ALD film isn't made so, and its structure may differ.", "known_errors": {"sites": "In six cells of different compositions, r²SCAN's search for the proton went on with more starts at every O and about 70% more hops, which lowered the lowest site in one, by 0.06 eV. An anneal by a learned potential, of 32 ps at up to 900 K, then led to a deeper site in two, by 0.12 and 0.18 eV (9 and 15% of the long-range barrier), or in all six, by up to 0.5, if changes that span the cell count. None of those cells was of lowered density. Some of a site's depth in a hybrid may be a gain of the film's that r²SCAN lacks. The remaining tests were of defects at single sites in such films. Forms in five compositions were relaxed again in cells eight times as large, in r²SCAN at the lower cutoff and with no new search. Some bare vacancies then gave their electrons to the band, and fell by 0.4 to 1.5 eV (30% of r²SCAN's gap or more), so the small cell can hold forms that a film wouldn't. They were all three neutral ones whose filled level lay within 0.3 eV of the conduction edge, three of 13 from there to 0.7, and seven of nine at +1 within 0.6, but none of 13 deeper forms. With electrons kept at the defect, 39 levels moved by 0.05 eV (root mean square; 4% of that gap), and 81 formation energies by 0.06, but 20 others, in which more than five atoms move over 0.5 Å, by 0.18 (15%). At the same structures, 16 r²SCAN levels differed in VASP by 0.04 eV, and 40 formation energies by 0.07 (root mean squares; 3 and 5% of the gap). From each method's conduction edge, 29 levels lay on average 0.57 eV higher in r²SCAN than in the RPA with G₀W₀'s edge, and 0.40 higher in HSE06 (19 and 14% of G₀W₀'s gap). DD-PBE0's and HISS's differed from the RPA's by 2 and 5% of it (root mean squares), though their gaps are 17% wider. Those tests were made before the hydroxyl was searched at −1. With about twice the starts its energy stayed within 0.05 eV at 17 of 24 sites, fell at six, by up to 0.3 eV (about 25% of r²SCAN's gap), and rose at one, by 0.4. A site then also starts from the whole cell's other minima, which lowered about one in eight, by a median of 0.3 eV and up to 1.2. Others may be missed by as much. In cells eight times as large, 20 forms with two electrons trapped beside one H were relaxed again too. Five of the nine whose filled level lay over r²SCAN's conduction edge or within 0.3 eV of it gave them to the band, but none of 11 deeper ones. With their electrons kept, their levels moved by 0.05 eV (root mean square; 3% of r²SCAN's gap). With the hydroxyl, 13 r²SCAN levels differed in VASP by 0.02 eV (2% of the gap), and 11 lay on average 0.57 eV over the RPA's, HSE06's 0.36 over, DD-PBE0's 0.04 under and HISS's 0.06 over (19, 12, 1 and 2% of G₀W₀'s gap). The correction for images puts its whole charge at the H, which by a model of two point charges lowers its level by about 0.02 eV.", "diffusion": "In six cells of different compositions, r²SCAN's search went on with more starts at every O and about 70% more hops, but within its limits on which minima it pairs. That moved the barrier by at most 0.04 eV (3%), and D at 300 °C by at most 0.4 of a decade. An anneal by a learned potential, of 32 ps at up to 900 K, then led to a deeper site in two, by 0.12 and 0.18 eV (9 and 15% of the barrier, and about a decade in D), or in all six, by up to 0.5, if changes that span the cell count. In 14 cells the lowest site and the two weightiest saddles were converged again in a cell eight times as large, in r²SCAN at the lower cutoff and with no new search. The heights of 27 saddles moved by 0.12 eV (root mean square; 9% of the mean barrier), and by up to 0.3, while 1 didn't converge. None of those cells was of lowered density. Some of a site's depth in a hybrid may be a gain of the film's that r²SCAN lacks. The remaining tests were of single hops in such films. At the full cutoff and with opposite finite differences, 12 hops' r²SCAN prefactors moved by 0.08 of a decade (root mean square; 20%), but the harmonic approximation itself wasn't tested. At the same structures, 31 r²SCAN barriers differed in VASP by 0.05 eV (root mean square; 6%). Against the RPA at the same structures, 36 barriers of defects with H were on average 12% lower in r²SCAN, and 7 to 8% in HSE06 and DD-PBE0, while HISS's scattered by 12%. For 24 of bare vacancies, the root mean square difference was 5% in HSE06 and DD-PBE0, 10% in r²SCAN and 14% in HISS."}, "lab_check": {"sites": "We found no measured thermodynamic level or formation energy of this defect in an amorphous film, so those and their trends with composition are unchecked. r²SCAN and HSE06 make H a shallow donor in crystalline ZnO, In₂O₃ and β-Ga₂O₃, as H or muonium is observed to be, while DD-PBE0 and HISS put its (+1/−1) level 0.3 eV under β-Ga₂O₃'s conduction edge. In dense amorphous InGaZnO₄ each method makes the lowest H⁺ stabler than the lowest H⁻ up to the conduction edge, in all eight cells, and in HSE06 no neutral atom was stable at any of 58 sites, as measured carriers and muons imply. A hydroxyl beside two trapped electrons, which was searched after that check, is stabler than the cell's lowest H⁺ at the edge in one of them in DD-PBE0 and HISS, and in none in r²SCAN or HSE06. With no bar set, H⁻'s filled level there (at the 50 or so sites where it stood out from the valence band) was on average 27% shallower in HSE06 than a measured state that grows with H but may be OH's, and 3 to 6% deeper in HISS and DD-PBE0. Five of hydrogen's harmonic wavenumbers in crystalline ZnO and In₂O₃ were 5.3% from measured ones in r²SCAN (root mean square, with the stretches' anharmonicity taken out), which just misses our bar of 5%. HSE06's gap of amorphous InGaZnO₄ is 21% under measured ones, and DD-PBE0's and HISS's are 8 to 9% over.", "diffusion": "For H⁺ in crystalline In₂O₃, HSE06's diffusivity at 450 °C was 6 times the measured one, within our bar of 30 times, but its activation energy was 44% (0.21 eV) too high, which misses our bar of 25%. In amorphous InGaZnO₄, HSE06's diffusivity (a geometric mean of eight cells) was off from four measured ones by a factor of 12 (from the logarithms' root mean square), within the bar of 30, being about 12 times too low at 100 °C and 19 times too high at 400. Its activation energy was 54% (0.44 eV) over the slope through those four, which misses the bar of 25%, and the other methods' were 46 to 68% over. The search was widened after the first comparison, in which HSE06 had a factor of 14 and 61%. The four are from one study, by way of a later paper's figure, of films rich in H whose ratio we took to be 1:1:1, and don't lie on one line: deuterium's slope up to 200 °C is 0.89 eV, and H's from 300 °C is 1.29. In crystalline ZnO, where we set no bar as measured slopes disagree, HSE06's diffusivity at 300 °C was about 85 times two measured ones, which traps may lower. Models of films' anneals and transistors' drift that were built on like calculations have missed their tests against measurements."}, "density_g/cm³": 6.63, "cells": 7, "the level (+1/−1) between a cell's lowest forms, with H⁻ alone at −1, from the conduction edge, in eV": {"cells": 7, "mean": {"r²SCAN": 1.42, "HSE06": 1.31, "DD-PBE0": 1.03, "HISS": 0.95, "HSE06, relaxed": 1.26}, "standard_deviation": {"r²SCAN": 0.07, "HSE06": 0.08, "DD-PBE0": 0.08, "HISS": 0.07, "HSE06, relaxed": 0.07}, "least": {"r²SCAN": 1.35, "HSE06": 1.22, "DD-PBE0": 0.93, "HISS": 0.85, "HSE06, relaxed": 1.16}, "most": {"r²SCAN": 1.51, "HSE06": 1.42, "DD-PBE0": 1.14, "HISS": 1.05, "HSE06, relaxed": 1.36}}, "the level (+1/−1) between a cell's lowest forms, with the lower of H⁻ and a hydroxyl beside two trapped electrons, from the conduction edge, in eV": {"cells": 7, "mean": {"r²SCAN": 1.02, "HSE06": 0.88, "DD-PBE0": 0.61, "HISS": 0.62, "HSE06, relaxed": 0.82}, "standard_deviation": {"r²SCAN": 0.23, "HSE06": 0.24, "DD-PBE0": 0.24, "HISS": 0.28, "HSE06, relaxed": 0.24}, "least": {"r²SCAN": 0.62, "HSE06": 0.48, "DD-PBE0": 0.2, "HISS": 0.14, "HSE06, relaxed": 0.44}, "most": {"r²SCAN": 1.31, "HSE06": 1.18, "DD-PBE0": 0.9, "HISS": 0.9, "HSE06, relaxed": 1.14}, "note": "In 7 of those cells it rests on a trap that is shallow in r²SCAN, and half or more of such forms ionised in a larger cell."}, "a cell's lowest formation energy at charge +1, with the Fermi level at the conduction edge, in eV": {"cells": 7, "mean": {"r²SCAN": -1.74, "HSE06": -1.64, "DD-PBE0": -1.36, "HISS": -1.36, "HSE06, relaxed": -1.59}, "standard_deviation": {"r²SCAN": 0.06, "HSE06": 0.06, "DD-PBE0": 0.06, "HISS": 0.06, "HSE06, relaxed": 0.06}, "least": {"r²SCAN": -1.81, "HSE06": -1.73, "DD-PBE0": -1.45, "HISS": -1.47, "HSE06, relaxed": -1.68}, "most": {"r²SCAN": -1.65, "HSE06": -1.55, "DD-PBE0": -1.27, "HISS": -1.29, "HSE06, relaxed": -1.49}}, "a cell's lowest formation energy at charge −1 as H⁻, with the Fermi level at the conduction edge, in eV": {"cells": 7, "mean": {"r²SCAN": 1.09, "HSE06": 0.98, "DD-PBE0": 0.7, "HISS": 0.53, "HSE06, relaxed": 0.92}, "standard_deviation": {"r²SCAN": 0.13, "HSE06": 0.14, "DD-PBE0": 0.14, "HISS": 0.11, "HSE06, relaxed": 0.13}, "least": {"r²SCAN": 0.89, "HSE06": 0.82, "DD-PBE0": 0.53, "HISS": 0.4, "HSE06, relaxed": 0.77}, "most": {"r²SCAN": 1.29, "HSE06": 1.2, "DD-PBE0": 0.92, "HISS": 0.74, "HSE06, relaxed": 1.17}}, "the long-range barrier at charge +1, in eV": {"cells": 7, "mean": {"r²SCAN": 1.24, "HSE06": 1.26, "DD-PBE0": 1.26, "HISS": 1.36, "HSE06, relaxed": 1.25}, "standard_deviation": {"r²SCAN": 0.1, "HSE06": 0.1, "DD-PBE0": 0.1, "HISS": 0.13, "HSE06, relaxed": 0.12}, "least": {"r²SCAN": 1.13, "HSE06": 1.16, "DD-PBE0": 1.17, "HSE06, relaxed": 1.1}, "most": {"r²SCAN": 1.36, "HSE06": 1.41, "DD-PBE0": 1.41, "HSE06, relaxed": 1.43}}, "D's activation energy from 100 to 400 °C, in eV": {"cells": 7, "mean": {"r²SCAN": 1.15, "HSE06": 1.16, "DD-PBE0": 1.16, "HISS": 1.29, "HSE06, relaxed": 1.16}, "standard_deviation": {"r²SCAN": 0.16, "HSE06": 0.12, "DD-PBE0": 0.12, "HISS": 0.13, "HSE06, relaxed": 0.12}, "least": {"r²SCAN": 0.94, "HSE06": 1.03, "DD-PBE0": 1.04, "HSE06, relaxed": 1.04}, "most": {"r²SCAN": 1.34, "HSE06": 1.34, "DD-PBE0": 1.35, "HSE06, relaxed": 1.31}}, "the formation energy at charge +1 at the top of the lowest way of hops across a cell, with the Fermi level at the conduction edge, in eV": {"cells": 7, "mean": {"r²SCAN": -0.51, "HSE06": -0.38, "DD-PBE0": -0.1, "HISS": 0.0, "HSE06, relaxed": -0.35}, "standard_deviation": {"r²SCAN": 0.08, "HSE06": 0.08, "DD-PBE0": 0.08, "HISS": 0.1, "HSE06, relaxed": 0.1}, "least": {"r²SCAN": -0.65, "HSE06": -0.52, "DD-PBE0": -0.24, "HSE06, relaxed": -0.55}, "most": {"r²SCAN": -0.41, "HSE06": -0.3, "DD-PBE0": -0.02, "HSE06, relaxed": -0.24}}, "log10 of D, in cm²/s, at 100 °C": {"cells": 7, "mean": {"r²SCAN": -17.1, "HSE06": -17.2, "DD-PBE0": -17.2, "HISS": -18.4, "HSE06, relaxed": -17.2}, "standard_deviation": {"r²SCAN": 1.7, "HSE06": 1.3, "DD-PBE0": 1.3, "HISS": 1.4, "HSE06, relaxed": 1.4}}, "log10 of D, in cm²/s, at 200 °C": {"cells": 7, "mean": {"r²SCAN": -13.8, "HSE06": -13.9, "DD-PBE0": -13.9, "HISS": -14.7, "HSE06, relaxed": -13.9}, "standard_deviation": {"r²SCAN": 1.3, "HSE06": 1.0, "DD-PBE0": 1.1, "HISS": 1.0, "HSE06, relaxed": 1.1}}, "log10 of D, in cm²/s, at 300 °C": {"cells": 7, "mean": {"r²SCAN": -11.7, "HSE06": -11.7, "DD-PBE0": -11.7, "HISS": -12.3, "HSE06, relaxed": -11.8}, "standard_deviation": {"r²SCAN": 1.0, "HSE06": 0.9, "DD-PBE0": 0.9, "HISS": 0.8, "HSE06, relaxed": 0.9}}, "log10 of D, in cm²/s, at 400 °C": {"cells": 7, "mean": {"r²SCAN": -10.2, "HSE06": -10.2, "DD-PBE0": -10.2, "HISS": -10.6, "HSE06, relaxed": -10.2}, "standard_deviation": {"r²SCAN": 0.8, "HSE06": 0.7, "DD-PBE0": 0.7, "HISS": 0.6, "HSE06, relaxed": 0.8}}, "log10 of D at the edge, in cm²/s, at 100 °C": {"cells": 7, "mean": {"r²SCAN": -17.1, "HSE06": -17.2, "DD-PBE0": -17.2, "HISS": -18.4, "HSE06, relaxed": -17.2}, "standard_deviation": {"r²SCAN": 1.7, "HSE06": 1.3, "DD-PBE0": 1.3, "HISS": 1.4, "HSE06, relaxed": 1.4}}, "log10 of D at the edge, in cm²/s, at 200 °C": {"cells": 7, "mean": {"r²SCAN": -13.8, "HSE06": -13.9, "DD-PBE0": -13.9, "HISS": -14.7, "HSE06, relaxed": -13.9}, "standard_deviation": {"r²SCAN": 1.3, "HSE06": 1.0, "DD-PBE0": 1.1, "HISS": 1.0, "HSE06, relaxed": 1.1}}, "log10 of D at the edge, in cm²/s, at 300 °C": {"cells": 7, "mean": {"r²SCAN": -11.7, "HSE06": -11.7, "DD-PBE0": -11.7, "HISS": -12.3, "HSE06, relaxed": -11.8}, "standard_deviation": {"r²SCAN": 1.0, "HSE06": 0.9, "DD-PBE0": 0.9, "HISS": 0.8, "HSE06, relaxed": 0.9}}, "log10 of D at the edge, in cm²/s, at 400 °C": {"cells": 7, "mean": {"r²SCAN": -10.2, "HSE06": -10.2, "DD-PBE0": -10.2, "HISS": -10.6, "HSE06, relaxed": -10.2}, "standard_deviation": {"r²SCAN": 0.8, "HSE06": 0.7, "DD-PBE0": 0.7, "HISS": 0.6, "HSE06, relaxed": 0.8}}, "r²SCAN's_energy_at_charge_+1,_over_its_cell's_mean,_by_the_metals_about_the_O_eV": {"In2Zn": "-0.30, with a standard deviation of 0.33 over 38 sites", "In3": "-0.23, with a standard deviation of 0.28 over 145 sites", "In3Zn": "0.02, with a standard deviation of 0.32 over 176 sites", "In2Zn2": "0.02, with a standard deviation of 0.40 over 47 sites", "In4": "0.16, with a standard deviation of 0.34 over 271 sites"}}